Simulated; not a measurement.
{"formula": "Li4RhGeO6", "space_group": "C2", "property": "electric field gradients and quadrupole couplings", "method": {"name": "r²SCAN", "program": "dft", "known_error": "In our tests on 74 crystals, none a known magnet or with a U, 83 quadrupole couplings lay typically 10% from the measured ones, but small ones can be far off, and in four salts with nearly degenerate d orbitals Fe's Mössbauer splittings were mostly 1.6 to 3 times too large."}, "notes": ["The gradients are for atoms at rest. Vzz is the tensor's principal value of largest size. A coupling is the size of eQVzz/h, for the isotope's tabulated quadrupole moment Q (Stone, IAEA, INDC(NDS)-0833, 2021). A site's number counts its element's sites in the structure's order.", "The gradients are those of the magnetic state, whose order, uneven filling of the orbitals or slight distortion can give a site a gradient or an asymmetry that the structure's symmetry forbids. Where it makes a site's atoms differ, the largest is given. An NQR line leaves out the hyperfine field of that order, which would split it.", "The remaining notes are on the crystal's structure and ground state.", "r²SCAN can choose the wrong magnetic order, or give one to a crystal that really has none."], "caution": "The crystal's structure or ground state is in some doubt; see the notes after the results.", "structure": {"cell": {"a": 5.076, "b": 8.671, "c": 5.055, "beta": 110.15}, "sites": [["Li", "2a", 0, 0, 0], ["Li", "2a", 0, 0.3198, 0], ["Li", "2a", 0, 0.6478, 0], ["Li", "2b", 0, 0.1517, 0.5], ["Rh", "2b", 0, 0.485, 0.5], ["Ge", "2b", 0, 0.8233, 0.5], ["O", "4c", 0.2224, 0.6622, 0.7273], ["O", "4c", 0.2364, 0.8315, 0.2748], ["O", "4c", 0.2415, 0.9744, 0.7302]], "relaxed_in": "r²SCAN", "starting_structure": "a calculated one from the Open Quantum Materials Database"}, "values": {"sites": {"Li1": {"Vzz_1e21_V_per_m2": -0.035, "asymmetry": 0.41, "Vzz_axis": "along b", "isotope": "7Li", "quadrupole_coupling_size_MHz": 0.033, "highest_NQR_line_MHz": 0.017}, "Li2": {"Vzz_1e21_V_per_m2": 0.13, "asymmetry": 0.26, "Vzz_axis": "towards a neighbouring O", "isotope": "7Li", "quadrupole_coupling_size_MHz": 0.126, "highest_NQR_line_MHz": 0.064}, "Li3": {"Vzz_1e21_V_per_m2": -0.128, "asymmetry": 0.2, "Vzz_axis": "towards a neighbouring O", "isotope": "7Li", "quadrupole_coupling_size_MHz": 0.124, "highest_NQR_line_MHz": 0.062}, "Li4": {"Vzz_1e21_V_per_m2": 0.016, "asymmetry": 0.53, "Vzz_axis": "along b", "isotope": "7Li", "quadrupole_coupling_size_MHz": 0.015, "highest_NQR_line_MHz": 0.008}, "Rh": {"Vzz_1e21_V_per_m2": -18.1, "asymmetry": 0.16}, "Ge": {"Vzz_1e21_V_per_m2": 2.11, "asymmetry": 0.2, "isotope": "73Ge", "quadrupole_coupling_size_MHz": 9.99, "highest_NQR_line_MHz": 1.66}, "O1": {"Vzz_1e21_V_per_m2": -8.99, "asymmetry": 0.44, "isotope": "17O", "quadrupole_coupling_size_MHz": 5.56, "highest_NQR_line_MHz": 1.61}, "O2": {"Vzz_1e21_V_per_m2": 5.91, "asymmetry": 0.68, "isotope": "17O", "quadrupole_coupling_size_MHz": 3.66, "highest_NQR_line_MHz": 1.02}, "O3": {"Vzz_1e21_V_per_m2": -9.12, "asymmetry": 0.58, "isotope": "17O", "quadrupole_coupling_size_MHz": 5.64, "highest_NQR_line_MHz": 1.6}}}, "ground_state": {"method": "r²SCAN", "program": "dft", "energy_above_hull_meV_per_atom": 2, "magnetic_order": "antiferromagnetic", "kind_of_order_is_decided_in_this_method": false}, "notes_on_the_results": {"notes": ["The remaining notes are on the crystal's structure and ground state.", "The magnetic order is undecided, since the lowest states are too close to rank with confidence.", "The gap depends on the order: in r²SCAN and on the same k-points, another state, with a net moment of 1.0 μB per formula unit, has no gap.", "Without a U, the gap in r²SCAN of a compound with moments on an open d shell can be several times too narrow.", "The ground state leaves out spin–orbit coupling, which is strong on Rh, and can change or remove the moments, and with them the order and any gap."]}, "run_times": {"this_property": ["r²SCAN single point with electric field gradients (24 atoms, 384 k-points, spin-polarised): 43 s on 16 vCPUs (Intel Xeon)."]}}